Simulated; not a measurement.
{"formula": "NaPbScF6", "space_group": "P-31c", "property": "refractive index and optical absorption", "method": {"name": "r²SCAN by independent particles, moved to HSE06's gap, without excitons, local fields, phonons or spin–orbit coupling", "program": "dft", "known_error": "In our tests on 54 crystals with direct gaps over 1.2 eV, it missed the refractive index measured below the gap by 3% on average, while Abbe numbers were about a quarter too high, and absorption near the edge was often only half the measured."}, "notes": ["If p, d or f levels of Pb form a band edge, spin–orbit coupling mixes them, which can shrink the spread between polarisations.", "The onsets share the error of HSE06's gap. In our tests on ten halides of Tl or Pb, HSE06 without spin–orbit coupling missed the measured gap by 0.3 eV on average, either way.", "In our tests on five halides of Tl or Pb, HSE06's gap with the coupling was 0.4 to 1.0 eV narrower than the measured one.", "The remaining notes are on the crystal's structure and ground state.", "The gap of a halide in r²SCAN is typically 25 to 35% too narrow, by our tests.", "With spin–orbit coupling a gap in r²SCAN is usually too narrow, so it needn't be nearer the real one than the gap without."], "caution": "Some of these results are doubtful; see the notes after them.", "values": {"refractive_index_at_long_wavelengths": 1.56, "electronic_permittivity": 2.42, "refractive_index_at_589_nm": 1.57, "refractive_index_at_589_nm_by_polarisation": {"across c": 1.58, "along c": 1.57}, "birefringence_at_long_wavelengths": 0.006, "birefringence_at_589_nm": 0.006, "abbe_number": 48, "onset_of_direct_absorption_at_1_per_μm_eV": 6.7, "onset_above_band_gap_eV": 0.03, "onset_of_direct_absorption_at_10_per_μm_eV": 7.08, "direct_absorption_at_589_nm_per_μm": 0, "efficiency_of_an_ideal_solar_cell_0.5_μm_thick_by_direct_absorption_percent": 0.0}, "structure": {"cell": {"a": 5.669, "c": 10.182}, "sites": [["Na", "2c", "1/3", "2/3", 0.25], ["Pb", "2b", 0, 0, 0], ["Sc", "2d", "2/3", "1/3", 0.25], ["F", "12i", 0.0333, 0.3732, 0.64]], "relaxed_in": "r²SCAN", "starting_structure": "a calculated one from the Alexandria database"}, "ground_state": {"method": "r²SCAN", "program": "dft", "energy_above_hull_meV_per_atom": 24, "magnetic_order": "none"}, "notes_on_the_results": {"notes": ["Every transition is moved up by 0.96 eV, which makes the least direct gap 6.67 eV, as in HSE06. That is also its band gap.", "The transition across r²SCAN's least direct gap, at Γ, is allowed: its Kane energy 2|p|²/m is 1.81 eV, as a mean over polarisations (0.00 across c and 5.4 along c).", "Some polarisation reaches 1 per μm at 6.67 eV, and at 7.03 eV all of them do, a spread of 0.36 eV. By axis, it is first reached at 7.03 eV across c and 6.67 eV along c.", "Up to 14 eV, the mean ε₂, smoothed by 0.1 eV, has peaks of 3.4 at 7.5 eV, 3.5 at 8.4 eV, 4.2 at 9.4 eV and 1.4 at 12.4 eV.", "Spin–orbit coupling, which is left out, narrows the least direct gap by 0.56 eV, and may move the onsets by as much."]}, "run_times": {"this_property": ["HSE06 single point with band energies (18 atoms, 32 k-points, bands at 1 k-point): 19 s on 16 vCPUs (Intel Xeon).", "r²SCAN single point with independent-particle optics (18 atoms, 75 k-points, 149 bands, k·p interpolation between the k-points): 71 s on 4 vCPUs (Intel Xeon).", "r²SCAN single point with independent-particle optics (18 atoms, 75 k-points, 1 k-point for the optics, 50 empty bands): 17 s on 4 vCPUs (Intel Xeon).", "Together these used 11 vCPU-minutes."]}}